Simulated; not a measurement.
{"formula": "Ag3Al5", "space_group": "Cm", "property": "relaxed structure and formation energy", "method": {"name": "r²SCAN", "program": "dft", "known_error": "On alloys and other crystals with few anions or none in our tests, it missed measured formation enthalpies by 0.05 eV per atom and volumes by 1.5% on average. Its competing phases and elements may have used one too. Put on one zero, their energies agreed within 0.13 meV per atom in nine of ten, but about one magnetic run in fifty ended in another state."}, "notes": ["A learned potential took the relaxation's first steps, and DFT finished it. No distortion of lower symmetry was looked for, except any that an order of spins or orbitals brings, so the crystal may be unstable against one.", "The hull is built from a list of measured and predicted phases of these elements, in the same method. Most of those were relaxed by a learned potential and then loosely by DFT, which in a few left the potential's cell as it was.", "In our tests the cohesive energies of 22 transition metals missed by 0.4 eV per atom on average, and a compound carries its elements' errors in proportion.", "The states at the Fermi level are averaged over about 0.1 eV.", "A label such as Ag1 counts that element's sites, in the structure's order.", "The formation energy is relative to fcc Ag and fcc Al.", "Our list of phases has no other structure of this formula, so none was compared."], "structure": {"cell": {"a": 17.988, "b": 2.91, "c": 5.014, "beta": 95.4}, "sites": [["Ag", "2a", 0, 0, 0], ["Ag", "2a", 0.1317, 0, 0.3798], ["Ag", "2a", 0.4973, 0, 0.5025], ["Al", "2a", 0.2519, 0, 0.7537], ["Al", "2a", 0.3767, 0, 0.1267], ["Al", "2a", 0.6244, 0, 0.8729], ["Al", "2a", 0.752, 0, 0.2471], ["Al", "2a", 0.8756, 0, 0.626]], "relaxed_in": "r²SCAN", "before_relaxation": {"source": "a calculated one from the Alexandria database", "space_group": "Cm", "cell": {"a": 18.046, "b": 3.017, "c": 4.985, "beta": 95.19}, "sites": [["Ag", "2a", 0, 0, 0], ["Ag", "2a", 0.1331, 0, 0.3867], ["Ag", "2a", 0.4977, 0, 0.5023], ["Al", "2a", 0.2526, 0, 0.7612], ["Al", "2a", 0.3769, 0, 0.1274], ["Al", "2a", 0.6246, 0, 0.8812], ["Al", "2a", 0.7526, 0, 0.2509], ["Al", "2a", 0.8758, 0, 0.6275]]}}, "values": {"formation_energy_eV_per_atom": -0.021, "energy_above_hull_meV_per_atom": 11, "cohesive_energy_eV_per_atom": 3.34, "band_gap_eV": 0.0, "states_at_fermi_level_per_eV_per_atom": 0.22, "unenhanced_sommerfeld_coefficient_mJ_per_K2_per_mol_of_atoms": 0.52, "density_g_per_cm3": 5.83, "volume_Å3_per_atom": 16.33, "magnetic_order": "none", "dimensions_of_bonding": 3, "is_polar": true, "nearest_neighbours_Å": {"Ag–Al": 2.73}, "neighbours": {"Ag1": "5 Al (3 at 2.78 and 2 at 2.79 Å) and 7 Ag (2 at 2.88, 1 at 2.90 and 4 at 2.91 Å) [cuboctahedron]", "Ag2": "7 Al at 2.73 to 2.92 Å and 5 Ag (1 at 2.90, 2 at 2.91 and 2 at 2.94 Å) [cuboctahedron]", "Ag3": "4 Al (1 at 2.74, 2 at 2.75 and 1 at 2.81 Å) and 8 Ag (2 at 2.88, 4 at 2.91 and 2 at 2.94 Å) [cuboctahedron]", "Al1": "1 Ag at 2.73 Å and 11 Al at 2.78 to 2.93 Å [cuboctahedron]", "Al2 and Al5": "3 Ag at 2.74 to 2.78 Å and 9 Al at 2.78 to 2.91 Å [cuboctahedron]", "Al3": "7 Ag at 2.79 to 2.92 Å and 5 Al (1 at 2.82, 2 at 2.83 and 2 at 2.91 Å) [cuboctahedron]", "Al4": "2 Ag at 2.74 Å and 10 Al at 2.79 to 2.93 Å [cuboctahedron]"}, "lowest_mixture_of_other_formulas": [{"formula": "AgAl", "space_group": "Pmmn", "share_of_atoms": 0.75, "formation_energy_eV_per_atom": -0.043, "structure_is_from": "Alexandria"}, {"formula": "Al", "share_of_atoms": 0.25}], "energy_above_that_mixture_meV_per_atom": 11}, "notes_on_the_results": {"notes": ["The relaxed crystal is itself among the listed phases, one from Alexandria.", "No lower state came from starting with parallel spins."]}, "run_times": {"relaxation_and_ground_state": ["The learned potential PET-MAD, first guess at the structure, which DFT may not use (8 atoms): 11 s on 4 vCPUs (AMD EPYC).", "r²SCAN single point, 2 runs (8 atoms): 12 s (288 k-points, light settings) and 14 s (64 k-points, spin-polarised) on 4 vCPUs (AMD EPYC).", "r²SCAN single point, 3 runs (8 atoms): from 8 s (288 k-points, spin-polarised, light settings) to 10 s (720 k-points) on 16 vCPUs (AMD EPYC), summing to 27 s.", "r²SCAN relaxation, 2 runs (8 atoms): 10 s (320 k-points, 5 steps) and 19 s (720 k-points, 7 steps) on 16 vCPUs (AMD EPYC).", "r²SCAN single point with band energies (8 atoms, 360 k-points, bands at 496 k-points): 14 s on 16 vCPUs (AMD EPYC).", "Together these used 21 vCPU-minutes."]}}